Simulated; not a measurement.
{"formula": "RbAu2In2", "space_group": "C2/m", "property": "relaxed structure and formation energy", "method": {"name": "r²SCAN", "program": "dft", "known_error": "On alloys and other crystals with few anions or none in our tests, it missed measured formation enthalpies by 0.05 eV per atom and volumes by 1.5% on average. Its competing phases and elements may have used any of our builds. Put on one zero, their energies agreed within 0.13 meV per atom in nine of ten, but about one magnetic run in fifty ended in another state."}, "notes": ["A learned potential took the relaxation's first steps, and DFT finished it. No distortion of lower symmetry was looked for, except any that an order of spins or orbitals brings, so the crystal may be unstable against one.", "The values with spin–orbit coupling rest on a further run, with no atom moved. All the others leave it out.", "The hull is built from a list of measured and predicted phases of these elements, in the same method. Most of those were relaxed by a learned potential and then loosely by DFT, which in a few left the potential's cell as it was.", "In our tests the cohesive energies of 22 transition metals missed by 0.4 eV per atom on average, and a compound carries its elements' errors in proportion.", "The states at the Fermi level are averaged over about 0.1 eV.", "The formation energy is relative to bcc Rb, fcc Au and tetragonal In.", "Our list of phases has no other structure of this formula, so none was compared."], "values": {"formation_energy_eV_per_atom": -0.342, "energy_above_hull_meV_per_atom": 9, "cohesive_energy_eV_per_atom": 2.82, "band_gap_eV": 0.0, "states_at_fermi_level_per_eV_per_atom": 0.33, "unenhanced_sommerfeld_coefficient_mJ_per_K2_per_mol_of_atoms": 0.79, "density_g_per_cm3": 8.5, "volume_Å3_per_atom": 27.71, "magnetic_order": "none", "formation_energy_with_spin_orbit_eV_per_atom": -0.339, "band_gap_with_spin_orbit_eV": 0.0, "states_at_fermi_level_with_spin_orbit_per_eV_per_atom": 0.33, "dimensions_of_bonding": 3, "is_polar": false, "nearest_neighbours_Å": {"Au–In": 2.8, "Rb–Au": 3.35}, "neighbours": {"Rb": "6 Au (2 at 3.35 and 4 at 3.61 Å) and 10 In (4 at 3.86, 2 at 3.90 and 4 at 4.00 Å)", "Au": "4 In (1 at 2.80, 2 at 2.81 and 1 at 2.84 Å), 2 Au at 3.00 Å and 3 Rb (1 at 3.35 and 2 at 3.61 Å)", "In": "4 Au (1 at 2.80, 2 at 2.81 and 1 at 2.84 Å), 1 In at 3.29 Å and 5 Rb (2 at 3.86, 1 at 3.90 and 2 at 4.00 Å) [2 more In at 3.68 Å]"}, "lowest_mixture_of_other_formulas": [{"formula": "Rb2Au3In", "space_group": "Pmma", "share_of_atoms": 0.343, "formation_energy_eV_per_atom": -0.388, "structure_is_by_analogy": true}, {"formula": "AuIn2", "space_group": "Fm-3m", "share_of_atoms": 0.343, "formation_energy_eV_per_atom": -0.312, "structure_is_from": "the Materials Project"}, {"formula": "Rb3Au4In4", "space_group": "I-43m", "share_of_atoms": 0.314, "formation_energy_eV_per_atom": -0.353, "structure_is_from": "OQMD"}], "energy_above_that_mixture_meV_per_atom": 9}, "structure": {"cell": {"a": 11.59, "b": 4.833, "c": 5.251, "beta": 109.58}, "sites": [["Rb", "2a", 0, 0, 0], ["Au", "4i", 0.2549, 0, 0.8349], ["In", "4i", 0.3497, 0, 0.4089]], "relaxed_in": "r²SCAN", "before_relaxation": {"source": "a calculated one from the Alexandria database", "space_group": "C2/m", "cell": {"a": 11.685, "b": 4.877, "c": 5.36, "beta": 109.94}, "sites": [["Rb", "2a", 0, 0, 0], ["Au", "4i", 0.2563, 0, 0.8351], ["In", "4i", 0.3507, 0, 0.4101]]}}, "notes_on_the_results": {"notes": ["The relaxed crystal is itself among the listed phases, one from Alexandria.", "No lower state came from starting with parallel spins."]}, "run_times": {"relaxation_and_ground_state": ["The learned potential PET-MAD, first guess at the structure, which DFT may not use (5 atoms): 13 s on 4 vCPUs (AMD EPYC).", "r²SCAN single point, 5 runs (5 atoms): from 11 s (60 k-points, spin-polarised) to 33 s (640 k-points) on 4 vCPUs (Intel Xeon), summing to 96 s.", "r²SCAN relaxation, 2 runs (5 atoms, 5 steps): 10 s (288 k-points) and 16 s (640 k-points) on 16 vCPUs (Intel Xeon).", "r²SCAN single point with band energies (5 atoms, 360 k-points, bands at 468 k-points): 10 s on 16 vCPUs (Intel Xeon).", "r²SCAN single point with density of states (5 atoms, 128 k-points, 1,024-point k-mesh for the density of states): 16 s on 4 vCPUs (Intel Xeon).", "r²SCAN+SOC single point with density of states (5 atoms, 128 k-points, 1,024-point k-mesh for the density of states): 36 s on 16 vCPUs (Intel Xeon).", "Together these used 28 vCPU-minutes."]}}